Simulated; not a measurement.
{"reaction": "InMe2(OtBu) → InMe2 + OtBu", "what": "Loss of OtBu from (tert-butoxo)dimethylindium as a radical, in the gas", "ligands": {"Me": "methyl", "OtBu": "tert-butoxo"}, "about": "Each species is calculated as one uncharged molecule in vacuum, in its lowest form found, whatever its form in a real solid, liquid or vapour. Molecules are chosen to fill series, and some have never been made.", "series": ["Loss of OtBu from MMe2(OtBu) as a radical, in the gas", "Loss of X from InMe2X as a radical, in the gas", "Loss of OtBu from In(OtBu)Z2 as a radical, in the gas"], "method": {"program": "The DFT code, in Gaussian basis sets, with all electrons and scalar relativity (X2C).", "structures": "Shapes, conformers and spins were searched with the learned potential OrbMol-v2. The lowest few of each spin were then relaxed in PBE0-D3(BJ), which also gave the harmonic vibrations. That used x2c-TZVPPall on C and H, and the energies' basis on other atoms.", "energies": "Single points on those structures, each with a search for lower electronic states, in x2c-TZVPPall (quadruple zeta from K on) with added diffuse functions, and with no counterpoise correction. Open shells are unrestricted, and so is a singlet where that lowers it. Each species has the spin that is lowest in ωB97M-V, which is the main method. ωB97M(2) is a double hybrid.", "CCSD(T)": "On restricted Hartree–Fock orbitals, in x2c-TZVPPall, plus MP2's change on going to x2c-QZVPPall with added diffuse functions. Hf to Hg instead have cc-pwCVTZ-PP and cc-pwCVQZ-PP, with core potentials. The valence is correlated, with any shells just under it, and the rest is frozen. It isn't extrapolated to a complete basis.", "thermal_terms": "An ideal gas at 1 bar, of rigid rotors with PBE0-D3(BJ)'s unscaled harmonic vibrations. The entropy of modes under about 100 cm⁻¹ is damped by Grimme's formula. Only one conformer counts, so entropies and free energies of floppy molecules are rough. All the methods share these terms, and the spin–orbit shift.", "charges_and_bond_orders": "Intrinsic charges and spin populations come from the DFT code's own form of intrinsic atomic orbitals, and bond orders are Wiberg–Mayer indices in similar orbitals.", "spin_orbit_coupling": "Its shift is that of self-consistent two-component PBE0, in a triple-zeta basis with spin–orbit core potentials on heavy atoms. A light degenerate radical has its first-order lowering instead, and a free F, Cl or Br atom has its hydride's shift plus that lowering (an atom's from the DFT code's built-in PBE atom)."}, "check_against_measurements": "This reaction counts as unchecked, as the check had too few cases like it. On 36 measured main-group bond enthalpies (nearly all to H, halogens or alkyls, and none of them to Ga or In), ωB97M-V is off by a mean of 10 kJ/mol (3.1%), and passes the marks that were set beforehand.", "check_of_the_search": "Of 139 random reactions that were searched again, with 2.5 times the effort and other random starts, 0 of 263 species and 2 of 32 saddles came out over 4 kJ/mol lower. The largest fall in a barrier was 41 kJ/mol (13%). The reaction enthalpies moved by a mean of 0.1 kJ/mol (0.04%). That leaves out 1 whose repeat hadn't ended.", "products_less_reactants": {"enthalpy_at_298_K_kJ_per_mol": {"ωB97M-V": 339.0, "PBE0-D3(BJ)": 319.9, "r²SCAN-D4": 316.8, "ωB97M(2)": 346.8, "CCSD(T)": 349.0}, "agreement": "The 5 values agree on its sign. They span 32 kJ/mol, or 9% of ωB97M-V's.", "its_parts_kJ_per_mol": {"ωB97M-V electronic energy": 350.5, "spin–orbit shift": -1.1, "PBE0-D3(BJ) zero-point energy": -12.0, "heating to 298 K": 1.5}, "PBE0-D3(BJ)_entropy_at_298_K_J_per_mol_K": 188, "ωB97M-V_Gibbs_energy_at_1_bar_kJ_per_mol": {"298 K": 283, "500 K": 243, "700 K": 202}, "D3(BJ)_dispersion's_part_of_PBE0's_value_kJ_per_mol": 12.4}, "the_broken_bond_in_PBE0-D3(BJ)": {"ligand": "OtBu", "distances_Å": {"In–O": 2.007}, "bond_order": 0.76, "relaxed_force_constant_N_per_m": 259, "ligand's_intrinsic_charge_e": -0.49, "ligand's_Bader_charge_e": -0.68, "electronic_energy_to_part_the_unrelaxed_fragments_kJ_per_mol": 345, "their_relaxation_afterwards_kJ_per_mol": {"the rest": -9, "the ligand": -5}}, "ceilings_on_the_rate": {"method": "A rough ceiling, as no path was searched: the equilibrium constant, times the rate at which the two products would rejoin if every collision of hard spheres 5 Å across did so, and at most kT/h. A barrier to rejoining, a change of spin or the need to line up makes the real rate lower, perhaps by powers of ten. It's the forward rate alone, in the high-pressure limit, so a small molecule at a reactor's pressure can be far slower, and a surface far faster. The rates aren't checked against measurements, and an error of 10 kJ/mol changes one 8-fold at 300 °C. The methods share their entropies, whose error can be tenfold too, and isn't in the spread.", "200 °C": {"log10_of_the_rate_per_s": {"ωB97M-V": -17.6, "PBE0-D3(BJ)": -15.5, "r²SCAN-D4": -15.2, "ωB97M(2)": -18.5, "CCSD(T)": -18.7}, "spread_across_methods_in_powers_of_ten": 3.5, "in_ωB97M-V": {"set_by": "the products' parting", "ΔH_kJ_per_mol": 338, "log10_of_the_prefactor_of_exp(−ΔH/RT)_per_s": 19.7}}, "300 °C": {"log10_of_the_rate_per_s": {"ωB97M-V": -11.1, "PBE0-D3(BJ)": -9.3, "r²SCAN-D4": -9.0, "ωB97M(2)": -11.8, "CCSD(T)": -12.0}, "spread_across_methods_in_powers_of_ten": 2.9, "in_ωB97M-V": {"set_by": "the products' parting", "ΔH_kJ_per_mol": 337, "log10_of_the_prefactor_of_exp(−ΔH/RT)_per_s": 19.6}}, "400 °C": {"log10_of_the_rate_per_s": {"ωB97M-V": -6.5, "PBE0-D3(BJ)": -5.0, "r²SCAN-D4": -4.7, "ωB97M(2)": -7.1, "CCSD(T)": -7.2}, "spread_across_methods_in_powers_of_ten": 2.5, "in_ωB97M-V": {"set_by": "the products' parting", "ΔH_kJ_per_mol": 336, "log10_of_the_prefactor_of_exp(−ΔH/RT)_per_s": 19.6}}}, "species": [{"species": "InMe2(OtBu)", "name": "(tert-butoxo)dimethylindium", "formula": "C6H15InO", "spin": "singlet", "starts_relaxed": {"by the learned potential": 32, "by DFT, until clearly higher": 1}, "in_PBE0-D3(BJ)": {"bonds_to_the_centre": [{"ligand": "Me", "count": 2, "distances_Å": {"In–C": 2.139}, "bond_order": 0.87, "relaxed_force_constant_N_per_m": 199, "ligand's_intrinsic_charge_e": -0.29}, {"ligand": "OtBu", "count": 1, "distances_Å": {"In–O": 2.007}, "bond_order": 0.76, "relaxed_force_constant_N_per_m": 259, "ligand's_intrinsic_charge_e": -0.49}], "angles_degrees": {"C–In–C": [136], "C–In–O": [106, 118]}, "centre's_charge_e": {"intrinsic": 1.09, "Bader": 1.39}, "dipole_moment_D": 1.99, "highest_filled_level_eV": -6.96, "orbital_gap_eV": 6.18, "zero_point_energy_kJ_per_mol": 514.4, "entropy_at_298_K_J_per_mol_K": 474, "strongest_harmonic_infrared_bands_[cm⁻¹,km/mol]": [[743, 91], [1004, 127], [1231, 158], [3113, 68], [3130, 96]], "atoms_Å": "In 0.000 0.000 0.000; C 1.393 0.796 -1.415; H 0.839 1.272 -2.225; H 2.071 1.522 -0.969; H 1.968 -0.028 -1.837; C -0.497 0.389 2.053; H -0.065 -0.393 2.680; H -0.104 1.352 2.375; H -1.578 0.377 2.188; C -3.260 -1.471 -0.177; C -2.010 -2.294 -0.477; C -1.557 -3.030 0.781; C -2.313 -3.303 -1.579; O -0.985 -1.461 -0.960; H -3.062 -0.747 0.617; H -4.091 -2.102 0.148; H -3.569 -0.926 -1.072; H -1.357 -2.322 1.591; H -0.642 -3.588 0.573; H -2.316 -3.731 1.134; H -2.618 -2.780 -2.487; H -1.417 -3.883 -1.807; H -3.110 -3.991 -1.286"}}, {"species": "InMe2", "name": "dimethylindium", "formula": "C2H6In", "spin": "doublet", "⟨S²⟩_in_ωB97M-V": 0.754, "starts_relaxed": {"by the learned potential": 16, "by DFT, until clearly higher": 1}, "in_PBE0-D3(BJ)": {"bonds_to_the_centre": [{"ligand": "Me", "count": 2, "distances_Å": {"In–C": 2.196}, "bond_order": 0.87, "relaxed_force_constant_N_per_m": 154, "ligand's_intrinsic_charge_e": -0.31}], "angles_degrees": {"C–In–C": [118]}, "centre's_charge_e": {"intrinsic": 0.63, "Bader": 0.77}, "centre's_intrinsic_spin_population": 0.71, "dipole_moment_D": 0.25, "highest_filled_level_eV": -4.88, "orbital_gap_eV": 2.68, "zero_point_energy_kJ_per_mol": 181.3, "entropy_at_298_K_J_per_mol_K": 340, "strongest_harmonic_infrared_bands_[cm⁻¹,km/mol]": [[467, 48], [718, 47], [3043, 39], [3134, 24], [3164, 14]], "atoms_Å": "In 0.000 0.000 0.000; C 1.225 0.946 -1.559; H 1.843 1.720 -1.097; H 1.878 0.186 -1.992; H 0.613 1.384 -2.345; C 0.968 -0.555 1.892; H 0.259 -0.539 2.718; H 1.372 -1.564 1.794; H 1.788 0.138 2.093"}}, {"species": "OtBu", "name": "tert-butoxyl radical", "formula": "C4H9O", "smiles": "CC(C)(C)[O]", "spin": "doublet", "⟨S²⟩_in_ωB97M-V": 0.754}], "run_times": ["search over shapes, conformers and spins, with the learned potential OrbMol-v2, 3 runs (9 to 23 atoms): 17 to 223 s each on 4 vCPUs (AMD EPYC, Intel Xeon).", "PBE0-D3(BJ) relaxations and vibrations, in the DFT code (23 atoms): 210 s on 8 vCPUs (AMD EPYC).", "single points in four functionals, with PBE0's charges and bond orders, in the DFT code (23 atoms): 182 s on 8 vCPUs (AMD EPYC).", "PBE0-D3(BJ) relaxations and vibrations, in the DFT code, 2 runs (9 to 14 atoms): 50 to 76 s each on 4 vCPUs (AMD EPYC).", "single points in four functionals, with PBE0's charges and bond orders, in the DFT code, 2 runs (9 to 14 atoms): 70 to 85 s each on 4 vCPUs (AMD EPYC).", "PBE0 single points without and with spin–orbit coupling, in the DFT code (23 atoms): 22 s on 8 vCPUs (AMD EPYC).", "CCSD(T) in a triple-zeta basis, and MP2 in a quadruple-zeta one, in the DFT code (23 atoms): 455 s on 32 vCPUs (AMD EPYC).", "PBE0 single points without and with spin–orbit coupling, in the DFT code, 2 runs (9 to 14 atoms): 22 to 50 s each on 4 vCPUs (AMD EPYC).", "CCSD(T) in a triple-zeta basis, and MP2 in a quadruple-zeta one, in the DFT code (9 atoms): 49 s on 8 vCPUs (AMD EPYC).", "CCSD(T) in a triple-zeta basis, and MP2 in a quadruple-zeta one, in the DFT code (14 atoms): 158 s on 16 vCPUs (AMD EPYC).", "PBE0-D3(BJ) single points of the two unrelaxed fragments, in the DFT code (9 atoms): 13 s on 8 vCPUs (AMD EPYC)."]}